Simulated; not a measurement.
{"title": "Diffusion of W through Ru₂Al₃, by Ru vacancies", "series": ["Guests in Ru₂Al₃, on the Ru site", "W in intermetallic compounds, on a host atom's site"], "method": "Plane-wave PAW DFT in our DFT code, in a neutral periodic cell of the ideal crystal, of fixed size, at 0 K, with no zero-point energy or spin–orbit coupling. The learned potential PET-MAD-S 1.6 proposed starting structures, and gives none of the values. r²SCAN relaxed them with quicker settings: a 2×2×2 k-mesh, a smearing of 0.2 eV, coarser grids, larger cores for a host's late metals, and plane waves that fade out around 390 eV. r²SCAN's energies are single points at those structures, on a 5×5×5 mesh (interpolated from a coarser one) with that cutoff at 450 eV and a search for lower electronic and magnetic states, and are extrapolated from a smearing of 0.1 eV to none. PBEsol, RPBE and optB86b-vdW gave single points on the coarse mesh, with spin only where r²SCAN has moments and with those structures stretched to each one's own lattice, and take r²SCAN's correction for the mesh.", "search": "The potential found 28 forms and tried 114 paths between them. r²SCAN then made 23 relaxations, screened the saddles that could matter by single points, and made 14 climbing-image elastic bands, from bent starts. No saddle's vibrations were calculated. The search allows one vacancy, within 5.5 Å of the guest, and at most one host atom on a wrong site, so it leaves out clusters of vacancies. This is diffusion through the perfect lattice, while in a real film grain boundaries are often much faster.", "definitions": "The migration barrier is the highest saddle of the lowest path found on which the guest can travel without end, over the defect's lowest form. The pair has to travel as a whole, so the vacancy must also get round the guest, or leave it and come back. A binding energy is positive where the two attract. The activation energies are the highest saddle over the lone guest on its site, with and without the cost of making the vacancy, and hold at low temperature while few guests are paired. But where a vacancy costs less than the binding energy, most guests on these sites are paired in equilibrium, so the one with equilibrium vacancies counts from the pair, and equals the migration barrier. Clusters aren't allowed for. A guest that prefers another sort of site has to pay that difference too. A removed host atom goes to a reservoir at either of two limits. Each is where the host meets that pure element (hexagonal close-packed Ru; face-centred cubic Al) or, if that comes first, where the other element's vacancies cost nothing. Each method has its own limits, which are named as in r²SCAN. These are outer bounds, which ignore antisites, the host's other compounds and any that the guest would form. A relaxation volume is by how much the defect would swell the crystal at a fixed shape (which the bulk modulus also assumes), and directions are on the conventional cell's three axes.", "known_errors": "Against measurements, the main method's activation energies with equilibrium vacancies, taken at a pure element's chemical potential or midway between the two and not at these records' narrower limits, were 51% off on average (2.25 eV, and at worst 101% too high, for Mo in MoSi₂) for 10 cases in TiC, ZrC, NbC, NiAl, MoSi₂, TiSi₂, CoSi₂ and TiN, and 9 were too high. That misses our mark for the values. The other functionals erred alike. The cell's size and the search's limits explain a part. The rest, which wasn't tested, is probably that real samples are off stoichiometry, and diffuse by clusters of defects or along boundaries. So diffusion in a real film may be many decades faster. The barrier wasn't checked apart from the other terms. In tests, a final mesh 1.6 times as dense moved 9 barriers by 0.01 eV on average (0.4% of their size, and 0.03 eV at most), and 21 vacancies' formation energies by 0.03 eV on average (1.4% of their size, and 0.13 eV at most). Cells of twice the size moved 14 barriers by 0.09 eV on average (3.0% of their size, and 0.39 eV at most), and 12 vacancies' formation energies by 0.07 eV on average (2.3% of their size, and 0.29 eV at most). VASP in our DFT code's place moved 7 barriers by 0.01 eV on average (0.3% of their size, and 0.02 eV at most), and 4 vacancies' formation energies by 0.01 eV on average (0.3% of their size, and 0.02 eV at most). The search can miss a lower path or form. Of 53 routes that a test searched again, twice as hard and with other potentials, 4 ended with a saddle or a resting form over 0.1 eV lower, and 2 with one that much higher, by up to 23% of the barrier. Binding energies are less sure in proportion. The denser mesh moved 7 of them by 0.03 eV on average (9% of their size, and 0.06 eV at most), and the larger cells moved 10 by 0.04 eV (10%, and 0.14 eV at most).", "doubts": ["Some of these results are doubtful; see the notes after them."], "host": {"name": "Ru₂Al₃", "structure": "Os₂Al₃ type", "space_group": "I4/mmm (139)", "r²SCAN lattice constants, Å": [3.077, 3.077, 14.287], "r²SCAN bulk modulus, GPa": 194, "supercell": "125 sites, at least 13.01 Å from their images", "formation energy, eV per atom": {"r²SCAN": -0.77, "PBEsol": -0.67, "RPBE": -0.67, "optB86b-vdW": -0.67}, "r²SCAN mean Bader charges, e": {"Ru": -2.96, "Al": 1.98}, "r²SCAN chemical potentials, in eV from the pure elements'": {"Ru-rich": {"Ru": 0.0, "Al": -1.28}, "Al-rich": {"Ru": -1.91, "Al": 0.0}}}, "values": {"migration barrier, eV": {"r²SCAN": 3.27, "PBEsol": 3.31, "RPBE": 3.05, "optB86b-vdW": 3.14}, "vacancy's formation energy, eV": {"against pure Ru": {"r²SCAN": 2.63, "PBEsol": 2.42, "RPBE": 2.33, "optB86b-vdW": 2.38}, "Ru-rich": {"r²SCAN": 2.63, "PBEsol": 2.42, "RPBE": 2.33, "optB86b-vdW": 2.38}, "Al-rich": {"r²SCAN": 0.71, "PBEsol": 0.74, "RPBE": 0.64, "optB86b-vdW": 0.71}}, "activation energy with equilibrium vacancies, eV": {"Ru-rich": {"r²SCAN": 5.68, "PBEsol": 5.48, "RPBE": 5.14, "optB86b-vdW": 5.26}, "Al-rich": {"r²SCAN": 3.76, "PBEsol": 3.81, "RPBE": 3.46, "optB86b-vdW": 3.59}}, "binding energy of the lowest pair, eV": {"r²SCAN": 0.22, "PBEsol": 0.24, "RPBE": 0.24, "optB86b-vdW": 0.26}, "activation energy at a fixed concentration of vacancies, eV": {"r²SCAN": 3.05, "PBEsol": 3.07, "RPBE": 2.81, "optB86b-vdW": 2.88}, "r²SCAN binding energy of a pair 5.3 Å apart, partly with the quicker settings, eV": -0.03, "the path's highest hop that moves the guest": {"in which": "an atom of Al moves 2.71 Å and the guest moves 2.43 Å", "its top over the lowest pair, eV": {"r²SCAN": 2.74, "PBEsol": 2.6, "RPBE": 2.49, "optB86b-vdW": 2.6}}, "directions": "That barrier is for travel within the (0 0 1) plane or any equivalent. A vacancy that goes further than 5.5 Å from the guest wasn't tried, and might open more directions at that barrier.", "migration barrier in all three dimensions (an upper bound), eV": {"r²SCAN": 6.88, "PBEsol": 6.84, "RPBE": 6.34, "optB86b-vdW": 6.54}, "agreement": "r²SCAN, PBEsol, RPBE and optB86b-vdW put the migration barrier from 3.05 to 3.31 eV, a spread of 8% of r²SCAN's value."}, "rates": {"about": "Each is log₁₀ of a rate in s⁻¹, as ν exp(−E/kT) with that functional's energy. ν is 4 THz, the frequency in a sine-shaped well of the limiting hop's r²SCAN height, length and mass. That leaves out the entropy and the number of equivalent hops, which can add two or more decades, and an error of 0.1 eV is 0.75 decades at 400 °C.", "one pair's passages over the highest saddle": {"100 °C": {"r²SCAN": -31.6, "PBEsol": -32.1, "RPBE": -28.6, "optB86b-vdW": -29.8}, "400 °C": {"r²SCAN": -11.9, "PBEsol": -12.2, "RPBE": -10.3, "optB86b-vdW": -10.9}, "800 °C": {"r²SCAN": -2.8, "PBEsol": -2.9, "RPBE": -1.7, "optB86b-vdW": -2.1}}}, "the lowest form, in r²SCAN": {"form": "The guest is on a site of Ru, 0.32 Å from its centre. Empty site: Ru (4.1 Å from the guest).", "guest's nearest atoms' distances, Å": {"Ru": [2.46, 3.06, 3.09, 3.09, 3.11], "Al": [2.64, 2.64, 2.68, 2.68, 2.7, 2.7, 2.71, 2.71, 3.19]}, "guest's Bader charge, e": -1.66, "guest's Bader volume, Å³": 23.7, "guest's moment, μB": 0.24, "relaxation volume, Å³": 3.9, "atoms around the guest (x y z from it, Å)": "Ru 0.00 -0.06 -2.46; Al -1.71 1.64 -1.18; Al 1.71 1.64 -1.18; Al -1.69 -1.71 -1.20; Al 1.69 -1.71 -1.19; Al 1.56 1.52 1.60; Al -1.56 1.52 1.60; Al 1.54 -1.57 1.58; Al -1.54 -1.58 1.58; Ru 0.00 3.04 0.34; Ru -3.07 -0.03 0.35; Ru 3.07 -0.03 0.35; Ru 0.00 -3.09 0.33; Al 0.00 -0.03 3.19"}, "the highest saddle, in r²SCAN": {"on a hop in which": "an atom of Ru moves 3.08 Å", "that atom's nearest atoms' distances, Å": {"Al": [2.38, 2.38, 2.4, 2.41], "W": [2.68]}, "guest's nearest atoms' distances, Å": {"Al": [2.61, 2.61, 2.64, 2.64, 2.77, 2.77, 2.81, 2.81], "Ru": [2.68, 3.06, 3.15, 3.16, 3.16]}, "guest's moment, μB": 0.0, "relaxation volume, Å³": 9.3, "atoms around the guest (x y z from it, Å)": "Al -1.73 -1.72 -0.92; Al -1.73 1.72 -0.92; Al 1.64 -1.90 -0.81; Al 1.64 1.90 -0.81; Ru 1.42 0.00 -2.27; Al 1.46 -1.51 1.81; Al 1.46 1.51 1.81; Al -1.55 1.50 1.80; Al -1.55 -1.50 1.80; Ru 3.01 0.00 0.50; Ru -3.10 0.00 0.56; Ru -0.06 -3.10 0.61; Ru -0.06 3.11 0.61; Al -0.05 0.00 3.48"}, "path": {"about": "Energies here are r²SCAN's with the quicker settings, over form A, which is the lowest with the final ones. These hops can be repeated without end, and each round advances the guest by 3.08 Å along [0 1 0] on average.", "forms": {"A": {"energy, eV": 0.0, "form": "The guest is on a site of Ru, 0.32 Å from its centre. Empty site: Ru (4.1 Å from the guest)."}, "B": {"energy, eV": 0.42, "form": "The guest is on a site of Ru, 0.46 Å from its centre. Empty site: Ru (2.6 Å from the guest)."}, "C": {"energy, eV": 0.26, "form": "The guest is on a site of Al, 0.06 Å from its centre. Empty or shared site: Ru (2.6 Å from the guest). An atom of Al (2.7 Å from the guest) stands on a site of Ru."}}, "hops": [{"from": "A", "to": "B", "in which": "an atom of Ru moves 3.08 Å", "top, eV": 3.2}, {"from": "B", "to": "A", "in which": "an atom of Ru moves 3.08 Å", "top, eV": 3.2}, {"from": "A", "to": "C", "in which": "an atom of Al moves 2.71 Å and the guest moves 2.43 Å", "top, eV": 2.63}, {"from": "C", "to": "C", "in which": "an atom of Al moves 2.55 Å and an atom of Al moves 2.55 Å", "top, eV": 1.77}, {"from": "C", "to": "A", "in which": "an atom of Al moves 2.71 Å and the guest moves 2.43 Å", "top, eV": 2.63}]}, "notes_on_the_results": {"doubts": ["A host atom's hop limits the path, and atoms can take wrong sites well under its top. Cycles with two host atoms on wrong sites weren't tried, so the barrier is an upper bound."]}, "run_times": ["r²SCAN relaxation of the perfect supercell, in our DFT code (125 atoms): 48 s on 16 vCPUs (AMD EPYC).", "r²SCAN single points at the full cutoff, on the fine mesh with a search for lower electronic states, and on the coarse mesh, in our DFT code, 10 runs (124 to 125 atoms): 29 to 49 s each on one H100.", "single points in PBEsol, RPBE, optB86b-vdW, in our DFT code, 4 runs (124 to 125 atoms): 10 to 48 s each on one H100.", "relaxations of a reference crystal or molecule in each functional, in our DFT code, 8 runs (1 to 5 atoms): 5 to 53 s each on 8 vCPUs (AMD EPYC).", "a search for forms and paths with the learned potential PET-MAD-S 1.6, which only proposes structures (124 atoms): 1,787 s on 8 vCPUs (AMD EPYC).", "a stretch of the search for the lowest path, which is many r²SCAN relaxations and elastic bands, in our DFT code (124 atoms): 298 s on one H100.", "a search for single sites' forms with the learned potential PET-MAD-S 1.6, which only proposes structures, 2 runs (124 to 125 atoms): 105 to 248 s each on 4 vCPUs (AMD EPYC, Intel Xeon).", "r²SCAN relaxations of one site, in our DFT code, 2 runs (124 to 125 atoms): 99 to 309 s each on 8 vCPUs (AMD EPYC, AMD EPYC 9755)."]}